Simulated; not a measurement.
{"formula": "Sc2O3", "space_group": "Ia-3", "property": "a dopant's or impurity's charge states, levels and formation energy", "of": {"defect": "Ba on Sc's site", "site": ["Sc", "8a", 0, 0, 0]}, "series": ["Guests on Sc's site in Sc2O3 (Ia-3)", "Ba on Sc's site in different crystals"], "results": {"r²SCAN": {"method": {"name": "r²SCAN supercell at one k-point, searched from several starting structures in PBEsol, corrected for its size, and set against HSE06's band edges, with the energies of the states that are stable or nearly so from a larger supercell of 160 atoms", "program": "VASP 6.6.1 for the supercells and the alignment of the band edges, and our DFT code for the host's permittivities, gap in HSE06 and competing phases, with our own scripts for the search, the relaxations and the size correction", "known_error": "As it's run here, 23 levels of single acceptors were 0.20 eV from measured ones on average, or 48% of their mean depth, and mostly too deep. It gave no value for 1 more, which may be the harder ones. The tests of the method as it's run here weren't blind: the calculation, and our rules for which values count, were refined after results on those cases had been seen, though nothing was fitted to them. With earlier builds and no larger supercell, a blind test missed our pass mark on 15 acceptors, whose depths were 0.20 eV from measured ones on average (75% of the mean depth), and mostly too large. Localised holes have come out as much as 0.8 eV too deep, which for Zn in Ga₂O₃ was 108% of the measured depth. Formation energies were checked only for 8 interstitial 3d metals in Si, and were 0.43 eV (16%) from measured ones on average, and mostly too low.", "formation_energies": "They are VASP's, all lowered by 0.05 eV, which is our DFT code's difference from it on single points at a charge of −1, each with its own elements. That is because VASP's PAW files here are lighter."}, "values": {"host_band_gap_in_HSE06_eV": 5.69, "stable_charges": [1, 0, -1], "further_charges_may_be_stable": true, "transition_levels": [{"charges": "+1/0", "above_valence_band_eV": null, "below_conduction_band_eV": null}, {"charges": "0/-1", "rests_on": "the carrier's orbital in the distorted cell without it, which avoids self-interaction", "above_valence_band_eV": 1.16, "below_conduction_band_eV": 4.54, "kind": "hole localised at the defect"}], "formation_energy_with_fermi_level_at_valence_band_top_eV": {"+1": 2.91, "0": 3.73, "-1": 4.88}, "formation_energy_with_fermi_level_in_mid_gap_eV": 2.04, "growth_for_these_energies": {"favours_the_defect": "most", "chemical_potentials_from_elements_at_0_K_eV": {"Ba": -4.81, "Sc": -8.01}, "in_equilibrium_with": ["O₂ gas at 1000 K and 1 bar", "solid BaSc₂O₄ from the Materials Project"]}, "unpaired_electrons": {"+1": 0, "0": 1, "-1": 0}, "capture_of_a_carrier": {"charge_before": 0, "captures": "electron", "zero_phonon_line_eV": 4.54, "relaxation_energy_eV": 1.2, "mean_phonon_energy_meV": 64, "huang_rhys_factor": 18.7, "classical_barrier_to_nonradiative_capture_eV": 2.32, "emission_peak_if_radiative_eV": 3.34, "emission_width_at_300_K_eV": 0.71}}, "bader_charges": {"method": "Bader's partition of r²SCAN's density in our DFT code, on VASP's structures and spins, in units of e. They are usually much smaller than formal charges.", "by_the_cell's_charge": {"+1": {"guest": 1.51, "atom_that_it_replaces": 2.1, "nearest_neighbours": [{"element": "O", "count": 6, "mean_charge": -1.27, "in_the_perfect_crystal": -1.4}]}, "−1": {"guest": 1.48, "atom_that_it_replaces": 2.1, "nearest_neighbours": [{"element": "O", "count": 6, "mean_charge": -1.38, "in_the_perfect_crystal": -1.4}]}}}, "second_code": {"method": "Our DFT code repeated the stable states in r²SCAN as single points on VASP's structures and spins, with its own PAW files and its own energies of the elements. It then searched each for a lower electronic state, with the spin free and the atoms held. The structures, the band edges, any change in a larger supercell and any hydrogen-like estimate are taken from the first calculation, so those aren't checked. For a localised carrier only the closed shell at its structure was repeated, since its energy is taken from that.", "levels_above_valence_band": {"(0/−1)": {"VASP_eV": 1.16, "dft_eV": 1.15, "difference_as_percent_of_the_gap": -0.1}}, "formation_energy_from_the_elements_in_mid_gap": {"VASP_eV": 5.29, "dft_eV": 5.23, "difference_as_percent": -1.0}, "search_by_charge": {"+1": "It found no state more than 0.05 eV lower.", "−1": "It found no state more than 0.05 eV lower."}}}, "HSE06": {"method": {"name": "HSE06 supercell at one k-point, with the atoms relaxed from where r²SCAN left them after a search in PBEsol, and also from where the other hybrid did, and corrected for its size, with r²SCAN's changes of energy in a larger supercell of 160 atoms", "program": "Our DFT code, after the semilocal runs in VASP 6.6.1, with our own scripts for the search, the relaxations and the size correction", "known_error": "As it's run here, 22 levels of single acceptors were 0.12 eV from measured ones on average, or 29% of their mean depth. It gave no value for 2 more, which may be the harder ones. The tests of the method as it's run here weren't blind: the calculation, and our rules for which values count, were refined after results on those cases had been seen, though nothing was fitted to them. It usually binds a localised hole less deeply than the study in r²SCAN does."}, "values": {"host_band_gap_eV": 5.71, "stable_charges": [1, -1], "transition_levels": [{"charges": "+1/-1", "above_valence_band_eV": 1.2, "below_conduction_band_eV": 4.52}]}}, "DD-RSH-CAM": {"method": {"name": "DD-RSH-CAM supercell at one k-point, with the atoms relaxed from where r²SCAN left them after a search in PBEsol, and also from where the other hybrid did, and corrected for its size, with r²SCAN's changes of energy in a larger supercell of 160 atoms", "program": "Our DFT code, after the semilocal runs in VASP 6.6.1, with our own scripts for the search, the relaxations and the size correction", "known_error": "As it's run here, 20 levels of single acceptors were 0.53 eV from measured ones on average, or 122% of their mean depth, and mostly too deep. We count that as a miss. It gave no value for 4 more, which may be the harder ones. The tests of the method as it's run here weren't blind: the calculation, and our rules for which values count, were refined after results on those cases had been seen, though nothing was fitted to them. Localised holes have come out over 1 eV too deep, which for Li in MgO is over 150% of the measured depth."}, "values": {"host_band_gap_eV": 7.28, "stable_charges": [3, 1, -1], "transition_levels": [{"charges": "+3/+1", "above_valence_band_eV": 0.81, "below_conduction_band_eV": 6.47}, {"charges": "+1/-1", "above_valence_band_eV": 2.08, "below_conduction_band_eV": 5.2}]}}}, "formation_energy_from_the_elements_in_mid_gap": {"about": "The guest comes from its element at 0 K, and any atom that it replaces returns to its own, so no compound limits their chemical potentials. The Fermi level is in the middle of HSE06's gap, and each method has its own lowest charge there. The elements have r²SCAN's structures and magnetic orders in each method, but for weak moments and moves worth under 0.05 eV, and any change that r²SCAN found in a larger supercell is added in each. Unless it's noted otherwise, the r²SCAN and rev-vdW-DF2 values are VASP's, shifted by our DFT code's difference from it on single points in r²SCAN. The HSE06 value comes from the same code and supercells as its levels, with no dispersion forces. The rev-vdW-DF2 value comes from single points in VASP on r²SCAN's structures and spins, at each charge within 0.5 eV of the lowest in r²SCAN. HSE06's and rev-vdW-DF2's formation energies haven't been checked against measurements. HSE06's value rests on elemental Sc, and a hybrid is poorly suited to a metal with partly filled d bands.", "r²SCAN": {"program": "VASP, shifted towards our DFT code", "charge": -1, "energy_eV": 5.23}, "HSE06": {"program": "our DFT code", "charge": -1, "energy_eV": 5.53, "by_charge_with_fermi_level_at_valence_band_top_eV": {"+1": 6.0, "−1": 8.39}}, "rev-vdW-DF2": {"program": "VASP, shifted towards our DFT code", "charge": -1, "energy_eV": 4.7}, "agreement": {"on_the_sign": "they agree", "spread_eV": 0.83, "spread_as_percent_of_the_mean_size": 16}}, "explaining_quantities": {"about": "These are for the first supercell, and the charges that came out stable, except those whose energy is only an estimate. Each functional relaxes from the last one's structure, and stops once it's predicted to gain under 8 meV more (16 in r²SCAN, after its first step), so distances may be a few hundredths of an Å off its own minimum, or still the last one's. One k-point can split bonds that should be equal, by as much as 6% for a soft centre in a narrow gap, and so a splitting of that size doesn't show a real distortion. A guest's move off its site may be false too. Orbitals are Kohn–Sham ones at the supercell's one k-point, which misses the band edges, and count from that functional's own valence-band top with no correction for the cell's charge, so they aren't transition levels. The nearest atoms needn't all be bonded.", "host_band_edges_on_r²SCAN's_structure_with_the_mean_potentials_aligned": {"r²SCAN": {"valence_band_top_eV": 0.0, "conduction_band_bottom_eV": 4.45}, "HSE06": {"valence_band_top_eV": -0.68, "conduction_band_bottom_eV": 5.02}}, "host_static_permittivity_in_r²SCAN_principal_values": [15.6, 15.6, 15.6], "r²SCAN": {"moments_and_shares": "within VASP's atomic spheres", "nearest_atoms_of_the_replaced_atom_Å": {"O": [2.12, 2.12, 2.12, 2.12, 2.12, 2.12]}, "by_charge": {"+1": {"nearest_atoms_Å": {"O": [2.46, 2.47, 2.54, 2.58, 2.6, 2.62]}, "guest_off_its_site_Å": 0.5, "largest_move_of_a_host_atom_Å": 1.1, "the_cell's_moment_μB": 0, "highest_filled_orbital": {"eV": 0.06, "percent_on_the_guest": 2}, "lowest_empty_orbital": {"eV": 3.32, "percent_on_the_guest": 2}}, "0": {"nearest_atoms_Å": {"O": [2.44, 2.44, 2.5, 2.55, 2.57, 2.57]}, "guest_off_its_site_Å": 0.49, "largest_move_of_a_host_atom_Å": 0.65, "percent_of_the_trapped_carrier_on_the_guest": 2}, "-1": {"nearest_atoms_Å": {"O": [2.46, 2.57, 2.57, 2.58]}, "guest_off_its_site_Å": 0.47, "largest_move_of_a_host_atom_Å": 0.52, "the_cell's_moment_μB": 0, "highest_filled_orbital": {"eV": 0.2, "percent_on_the_guest": 4}, "lowest_empty_orbital": {"eV": 4.67, "percent_on_the_guest": 0}}}}, "HSE06": {"moments_and_shares": "Hirshfeld's and Voronoi's, in our DFT code", "nearest_atoms_of_the_replaced_atom_Å": {"O": [2.12, 2.12, 2.12, 2.12, 2.12, 2.12]}, "by_charge": {"+1": {"nearest_atoms_Å": {"O": [2.47, 2.53, 2.56, 2.59, 2.64]}, "guest_off_its_site_Å": 0.45, "largest_move_of_a_host_atom_Å": 1.13, "the_cell's_moment_μB": 0, "highest_filled_orbital": {"eV": 0.07, "percent_on_the_guest": 3}, "lowest_empty_orbital": {"eV": 5.44, "percent_on_the_guest": 4}}, "-1": {"nearest_atoms_Å": {"O": [2.44, 2.44, 2.44, 2.57, 2.57, 2.57]}, "guest_off_its_site_Å": 0.46, "largest_move_of_a_host_atom_Å": 0.51, "the_cell's_moment_μB": 0, "highest_filled_orbital": {"eV": 0.23, "percent_on_the_guest": 4}, "lowest_empty_orbital": {"eV": 5.95, "percent_on_the_guest": 0}}}}, "DD-RSH-CAM": {"moments_and_shares": "Hirshfeld's and Voronoi's, in our DFT code", "nearest_atoms_of_the_replaced_atom_Å": {"O": [2.12, 2.12, 2.12, 2.12, 2.12, 2.12]}, "by_charge": {"+3": {"nearest_atoms_Å": {"O": [2.44, 2.51, 2.52, 2.52, 2.56]}, "guest_off_its_site_Å": 0.2, "largest_move_of_a_host_atom_Å": 0.55, "the_cell's_moment_μB": 2, "moment_on_the_guest_μB": 0.03, "highest_filled_orbital": {"eV": -0.12, "percent_on_the_guest": 1}, "lowest_empty_orbital": {"eV": 3.36, "percent_on_the_guest": 4}}, "+1": {"nearest_atoms_Å": {"O": [2.46, 2.52, 2.56, 2.57, 2.65]}, "guest_off_its_site_Å": 0.41, "largest_move_of_a_host_atom_Å": 1.14, "the_cell's_moment_μB": 0, "highest_filled_orbital": {"eV": 0.1, "percent_on_the_guest": 4}, "lowest_empty_orbital": {"eV": 7.04, "percent_on_the_guest": 6}}, "-1": {"nearest_atoms_Å": {"O": [2.44, 2.44, 2.44, 2.56, 2.56, 2.56]}, "guest_off_its_site_Å": 0.41, "largest_move_of_a_host_atom_Å": 0.49, "the_cell's_moment_μB": 0, "highest_filled_orbital": {"eV": 0.28, "percent_on_the_guest": 5}, "lowest_empty_orbital": {"eV": 7.5, "percent_on_the_guest": 1}}}}}, "structure": {"host": {"relaxed_in": "r²SCAN", "relaxed_by": "our DFT code", "cell": {"a": 9.834}, "sites": [["Sc", "8a", 0, 0, 0], ["Sc", "24d", 0.2859, 0, 0.25], ["O", "48e", 0.0955, 0.1415, 0.6312]], "starting_structure": "a measured one from the Crystallography Open Database"}, "defect_in_r²SCAN": {"supercell_vectors_Å": [[0.0, 0.0, -9.834], [0.0, 9.834, 0.0], [9.834, 0.0, 0.0]], "the_16_nearest_atoms_from_the_guest_by_charge_Å": {"+1": [["O", 1.1, -1.57, 1.55], ["O", -1.6, 1.31, 1.35], ["O", -1.76, 0.84, -1.63], ["O", 0.86, -1.92, -1.49], ["O", -1.79, -1.62, 0.97], ["O", 1.15, 1.02, -2.13], ["O", 2.92, 0.88, 0.7], ["Sc", -0.55, 2.33, -2.25], ["O", 0.58, 3.07, 1.17], ["Sc", 2.17, -2.57, -0.04], ["Sc", 2.19, 2.6, -0.11], ["Sc", -2.91, 1.82, -0.12], ["Sc", -2.52, -0.29, 2.35], ["Sc", 2.49, -0.43, 2.42], ["Sc", 2.02, -0.71, -2.78], ["Sc", -0.39, -2.84, 2.05]], "0": [["O", 1.37, 1.25, -1.59], ["O", -1.58, 1.45, 1.17], ["O", 1.15, -1.7, 1.43], ["O", 0.84, -1.74, -1.66], ["O", -1.62, 0.89, -1.79], ["O", -1.84, -1.58, 0.86], ["O", 0.94, 0.65, 3.04], ["O", 3.09, 1.02, 0.63], ["Sc", 2.27, -2.41, -0.36], ["Sc", -2.52, -0.18, 2.21], ["Sc", -0.26, 2.26, -2.49], ["Sc", 1.87, -0.26, -2.85], ["Sc", 2.6, -0.29, 2.22], ["Sc", -2.83, 1.95, -0.34], ["Sc", -0.39, 2.29, 2.56], ["Sc", -0.48, -2.81, 1.95]], "-1": [["O", -1.58, 1.44, 1.21], ["O", 1.22, -1.58, 1.43], ["O", 1.43, 1.21, -1.58], ["O", -1.8, -1.62, 0.88], ["O", -1.62, 0.88, -1.8], ["O", 0.88, -1.8, -1.62], ["Sc", -2.47, -0.22, 2.23], ["Sc", 2.23, -2.47, -0.23], ["Sc", -0.23, 2.23, -2.47], ["O", 0.66, 3.15, 0.99], ["O", 0.99, 0.67, 3.15], ["O", 3.15, 0.99, 0.66], ["Sc", -2.8, 1.91, -0.32], ["Sc", -0.32, -2.8, 1.91], ["Sc", 1.91, -0.32, -2.81], ["Sc", 2.24, 2.6, -0.34]]}}}, "notes": {"on all the methods": ["Charges from +3 to −1 were calculated, in a supercell of 80 atoms whose images lie 9.8 Å apart. There, at one mean-value k-point, away from Γ, VASP relaxed 117 defect structures with PBEsol, and then, with r²SCAN, the best at each charge that the defect held. A relaxation stops, often at its first step in the second functional, once it is predicted to gain under 4 meV more in the first or 8 meV in the second (16 after its first step), and that gain is counted. One that runs out of steps may have up to 50 meV left. The size correction (after Kumagai and Oba) uses a static permittivity of 15.6. Of the structures in PBEsol, 36 began from random distortions on the reported site, at charges of +3, +2, +1, 0 and −1. Where PBEsol left other forms near the best there, the lowest few were relaxed in r²SCAN too. Next, one in PBEsol began from the best structure of a nearby charge. Last, at +1, 14 in PBEsol began with two of the host's O atoms joined, which led to a lower state at a charge of +1. That stage, with its finds carried to nearby charges, lowered the first supercell's own state by 0.26 eV at +1. Each of two sites of Sc had its own search through the charges. The numbers here are for the site Sc1, on which the defect costs least in r²SCAN, to within 0.05 eV, at a charge of 0.", "At a charge of +1 at least one starting structure didn't settle, or moved atoms too far out for this cell, and is left out.", "The levels on the other site are only for information, and are from r²SCAN's energies in the first supercell, counted from HSE06's valence-band top. On Sc2 it costs 0.52 eV more in mid-gap, and has (+3/+1) at 0.34 eV; (+1/0) unsettled at 0.79 eV; (0/−1) at 1.33 eV.", "This Ba has no valence electron left to give once the defect's charge is −1, so at +1 the further holes are on the host's atoms.", "Only the nearest neighbours are listed, so longer bonds may be left out.", "An element's sites are numbered in the order in which the structure lists them.", "Every value leaves out spin–orbit coupling, which in r²SCAN hardly changes the host's gap.", "The host was relaxed with its symmetry kept. On a coarser k-mesh that both codes took, VASP's gap with the supercell's PAW files differs from our DFT code's in HSE06 by −0.010 eV (−0.2%), and in DD-RSH-CAM by +0.015 eV (+0.2%).", "DD-RSH-CAM's share of exact exchange comes from the electronic permittivity in r²SCAN, and wasn't made self-consistent. Fitted to the screening in the random-phase approximation on r²SCAN's bands, its inverse range is 1.45 Å⁻¹.", "The search can still miss a lower structure. In 91 settled defects of a random sample, twelve further random starting structures at each charge that they held lowered the least energy at some Fermi level by over 0.1 eV in 11, in r²SCAN's first supercell. The median of those falls was 0.4 eV (17% of the gap), and the largest 1.9 eV. Counting unstable charges too, 27 of 424 states fell by over 0.1 eV. This record's values include no such further random structures.", "At a charge of +1, the search's last stage replaced its earlier state, for a gain of under 0.5 eV. That earlier state could still be the lower in a larger supercell or a hybrid.", "To scale any error here, 0.1 eV is 1.8% of this crystal's gap in HSE06. The tests and other runs of ours that the methods' notes cite mostly used earlier builds of the programs."], "on r²SCAN": ["Aligned by the mean electrostatic potential, HSE06's valence-band top lies 0.68 eV below r²SCAN's, and its conduction-band bottom 0.57 eV above r²SCAN's, whose gap is 4.45 eV with the supercell's settings. Unless it is said below, a deep level stays put while those edges move, so its depth changes by that edge's shift.", "With r²SCAN, VASP also relaxed the states that are stable or nearly so in a larger supercell, of 160 atoms whose images lie 13.9 Å apart, and corrected them likewise. That changed their energies by +0.07 eV at +1, +0.07 eV at 0, +0.07 eV at 0 with the hole trapped and +0.01 eV at −1. The results include those changes, while the structures and the relaxation that follows a capture are the first cell's. Any other charge takes the change of the nearest one that was repeated without a trapped carrier. Counting from the valence-band top, the first cell alone gave (+1/0) unsettled at 0.82 eV; (0/−1) at 1.21 eV.", "The level (+1/0) isn't settled, since if the localised hole comes out too deep, it comes out too near the valence band. The crossing (+1/−1) doesn't depend on that, and lies 0.99 eV above the valence-band top. At the level (0/−1) the hole is localised on a pair of O that were 2.56 Å apart. Its energy is taken from the orbital that it empties, in the distorted cell with that orbital filled, since r²SCAN would spread it out, and moves with the valence-band top from r²SCAN to HSE06.", "At a charge of +1, it has 6 O at 2.46 to 2.62 Å, where Sc had 6 O at 2.12 Å, and lies 0.5 Å off the site, and one O atom has moved 1.1 Å away from the defect's site, and two O have formed a bond of 1.52 Å. At a charge of 0 the defect has the localised hole. It is shared by two O, which close from 2.56 to 2.29 Å and hold 44% and 34% of its orbital.", "At a charge of 0 the defect can capture an electron from the conduction-band bottom, which frees 4.54 eV. The atoms then move, by 2.0 amu^½ Å in mass-weighted distance, and give 1.20 eV to phonons, so the emission peaks at 3.34 eV. Of that relaxation, 0.32 eV is the correction for the cell's size, mostly for the ions' polarisation beyond it. The motion and its forces are only those within the cell. By the forces that set off that motion, the phonons' mean energy is 64 meV, and so the Huang–Rhys factor is 19. That makes the band 0.65 eV wide at half its height in the cold, and 0.71 eV at 300 K. The two states' parabolas cross 2.3 eV up, which is the classical barrier to capture without light. Any error in HSE06's gap passes into these energies. Stiff modes rule the phonons' mean energy, so the Huang–Rhys factor is a lower bound. In our tests of an earlier version of this method in GaN, emission peaks were 0.15 to 0.9 eV too low, or 4 to 26% of its gap.", "These further numbers aren't settled. A state at a charge of +2 isn't counted, since this method can't put a further, loosely held hole on the same footing as the trapped first one. If it is counted, then by r²SCAN's own states, at +3, +2, +1, 0 and −1, without the trapped one, (+2/+1) lies 0.23 eV above the valence-band top.", "By this method a hole also traps itself in the perfect crystal, by 0.43 eV, so no more than the rest of its depth binds it to the defect.", "These numbers aren't settled, and are only for information. Counted from the valence-band top, the runs put the level (+1/0) at 0.82 eV.", "O₂ is taken as no richer than at 1000 K and 1 bar, and all else is at 0 K. With the Fermi level less than 0.81 eV below the conduction-band bottom its energy is below zero, so it would form until it had pushed the Fermi level back.", "The supercell's shape and volume were held, and the strain around this Ba reaches its images, so the formation energies may be too high or too low.", "The charge 0 is stable by only 0.17 eV, which is within this method's error, so it may not be stable at all. HSE06 often makes so wide a gap too narrow, by a few tenths of an eV or, in the widest, by over 2 eV, so levels may lie further from one edge or both than is given, and one just inside the true gap may be missed. The edges' error also passes into the formation energies of charged states, and of those with a shallow or localised carrier.", "The chemical potentials rest on energies at 0 K in r²SCAN, by our DFT code, of the elements, the host and any competing phases, each relaxed within its symmetry and searched for lower magnetic states in small cells. Those phases were picked from lists of known and predicted crystals by earlier calculations and learned potentials' estimates, so one may have been missed. Unmeasured cells that seem to be only the host with a little of the guest weren't counted.", "Between the charges +1 and −1 this Ba's Bader charge changes by only 0.03 e, so the carriers that make that difference probably lie mostly on the host's atoms."], "on HSE06": ["Our DFT code then relaxed the perfect cell and eight of the defect's structures in HSE06, on the same lattice. The perfect cell's atoms moved by up to 0.01 Å, which gained 0.01 eV, and the defect's structures were given the same moves beforehand. The valence-band top and the gap of 5.71 eV are HSE06's by our DFT code for the crystal's own cell, whose atoms were relaxed likewise, but on a k-mesh and with its symmetry kept. That widened the gap by 0.02 eV.", "At each structure's end our DFT code searched for a lower electronic state, with the net spin free. The atoms were held in that search, so it can miss a state that is lower only once they have moved. For the states that count it found none more than 0.03 eV lower.", "At a charge of +2 the defect was also relaxed from the structure and spin that it has in DD-RSH-CAM, which gave no clearly lower state that it holds tightly.", "With r²SCAN, VASP also relaxed the states that are stable or nearly so in a larger supercell, of 160 atoms whose images lie 13.9 Å apart, and corrected them likewise. That changed their energies by +0.07 eV at +1, +0.07 eV at 0 and +0.01 eV at −1. HSE06 wasn't run in that cell, and its energies at those charges are given the same changes. Any other charge takes the change of the nearest one that was repeated without a trapped carrier. Where its own hole is spread and not trapped, that state takes the change of the one without it.", "As the Fermi level rises through the gap, the defect's charge goes from +1 to −1. (+1/−1) lies 1.20 eV above the valence-band top and 4.52 eV below the conduction-band bottom. It takes more than one electron at once (negative U), and there the charge 0 lies 0.27 eV higher.", "Counting from the valence-band top, the study from r²SCAN's energies, in HSE06's gap of 5.69 eV on r²SCAN's structure, has (+1/0) unsettled at 0.82 eV; (0/−1) at 1.16 eV. That study's energy at a charge of 0 isn't plain r²SCAN's, whose self-interaction tends to spread a carrier. The trapped hole's energy is taken from its orbital, as calculated in the same structure without that carrier.", "At a charge of −1, it has 6 O at 2.44 to 2.57 Å, where Sc had 6 O at 2.12 Å, and lies 0.5 Å off the site.", "The defect's own relaxation in HSE06 gained 0.70 eV at +3, 0.67 eV at +2, 0.06 eV at +1, 0.02 eV at 0 and 0.01 eV at −1. With self-interaction taken out, the study in r²SCAN traps a hole 1.16 eV from the valence-band top, at a charge of 0. Methods can differ by half an eV or more on such a carrier, even on one structure.", "The following capture's numbers are only for information, and aren't settled, since one of its two states isn't counted as stable. At a charge of 0 the defect can capture an electron from the conduction-band bottom, which frees 4.78 eV. The atoms then move, by 2.3 amu^½ Å in mass-weighted distance, and give 1.47 eV to phonons, so the emission peaks at 3.31 eV. Of that relaxation, 0.30 eV is the correction for the cell's size, mostly for the ions' polarisation beyond it. The motion and its forces are only those within the cell. By the forces that set off that motion, the phonons' mean energy is 64 meV, and so the Huang–Rhys factor is 23. That makes the band 0.73 eV wide at half its height in the cold, and 0.79 eV at 300 K. The two states' parabolas cross 1.9 eV up, which is the classical barrier to capture without light. Any error in HSE06's gap passes into these energies. This capture is at the level (0/−1), 0.93 eV above the valence-band top and 4.78 eV below the conduction-band bottom. That isn't among the levels above, since the state at a charge of 0 misses being stable by 0.27 eV where it comes nearest.", "HSE06 often makes so wide a gap too narrow, by a few tenths of an eV or, in the widest, by over 2 eV, so levels may lie further from one edge or both than is given, and one just inside the true gap may be missed."], "on DD-RSH-CAM": ["Our DFT code then relaxed the perfect cell and eight of the defect's structures in DD-RSH-CAM, on the same lattice. The perfect cell's atoms moved by up to 0.01 Å, which gained 0.05 eV, and the defect's structures were given the same moves beforehand. The valence-band top and the gap of 7.28 eV are DD-RSH-CAM's by our DFT code for the crystal's own cell, whose atoms were relaxed likewise, but on a k-mesh and with its symmetry kept. That widened the gap by 0.05 eV. DD-RSH-CAM's share of exact exchange falls from 100% at short range to 24% at long range, which is the inverse of the crystal's electronic permittivity, and is half way between at 0.3 Å.", "At each structure's end our DFT code searched for a lower electronic state, with the net spin free. The atoms were held in that search, so it can miss a state that is lower only once they have moved. For the states that count it found none more than 0.03 eV lower.", "At a charge of +2 the defect was also relaxed from the structure and spin that it has in HSE06, which gave no clearly lower state that it holds tightly.", "With r²SCAN, VASP also relaxed the states that are stable or nearly so in a larger supercell, of 160 atoms whose images lie 13.9 Å apart, and corrected them likewise. That changed their energies by +0.07 eV at +1, +0.07 eV at 0 and +0.01 eV at −1. DD-RSH-CAM wasn't run in that cell, and its energies at those charges are given the same changes. Any other charge takes the change of the nearest one that was repeated without a trapped carrier. Where its own hole is spread and not trapped, that state takes the change of the one without it.", "As the Fermi level rises through the gap, the defect's charge goes from +3 to +1, then −1. (+3/+1) lies 0.81 eV above the valence-band top and 6.47 eV below the conduction-band bottom. It takes more than one electron at once (negative U), and there the charge +2 lies 0.14 eV higher. (+1/−1) lies 2.08 eV above the valence-band top and 5.20 eV below the conduction-band bottom. It takes more than one electron at once (negative U), and there the charge 0 lies 0.22 eV higher.", "Counting from the valence-band top, the study from r²SCAN's energies, in HSE06's gap of 5.7 eV, has (+1/0) unsettled at 0.82 eV; (0/−1) at 1.16 eV. That puts (0/−1) 4.54 eV below HSE06's conduction-band bottom. That study's energy at a charge of 0 isn't plain r²SCAN's, whose self-interaction tends to spread a carrier. The trapped hole's energy is taken from its orbital, as calculated in the same structure without that carrier.", "At a charge of −1, it has 6 O at 2.44 to 2.56 Å, where Sc had 6 O at 2.12 Å, and lies 0.4 Å off the site. At a charge of +3, with two unpaired electrons and 77% of the atoms' spin on four O, it has 6 O at 2.44 to 2.56 Å, where Sc had 6 O at 2.12 Å.", "The defect's own relaxation in DD-RSH-CAM gained 1.25 eV at +3, 1.00 eV at +2, 0.11 eV at +1, 0.62 eV at 0 and 0.02 eV at −1. With self-interaction taken out, the study in r²SCAN traps a hole 1.16 eV from the valence-band top, at a charge of 0. Methods can differ by half an eV or more on such a carrier, even on one structure.", "The following capture's numbers are only for information, and aren't settled, since one of its two states isn't counted as stable. At a charge of 0 the defect can capture an electron from the conduction-band bottom, which frees 5.42 eV. The atoms then move, by 2.3 amu^½ Å in mass-weighted distance, and give 1.39 eV to phonons, so the emission peaks at 4.04 eV. Of that relaxation, 0.32 eV is the correction for the cell's size, mostly for the ions' polarisation beyond it. The motion and its forces are only those within the cell. By the forces that set off that motion, the phonons' mean energy is 60 meV, and so the Huang–Rhys factor is 23. That makes the band 0.68 eV wide at half its height in the cold, and 0.75 eV at 300 K. The two states' parabolas cross 2.9 eV up, which is the classical barrier to capture without light. Any error in DD-RSH-CAM's gap passes into these energies. This capture is at the level (0/−1), 1.85 eV above the valence-band top and 5.42 eV below the conduction-band bottom. That isn't among the levels above, since the state at a charge of 0 misses being stable by 0.22 eV where it comes nearest. In that state, with one unpaired electron and 75% of the atoms' spin on one O, it has 6 O at 2.44 to 2.55 Å, where Sc had 6 O at 2.12 Å, and lies 0.4 Å off the site.", "In our tests on oxides of Zn, Cd or main-group metals, DD-RSH-CAM's gap was usually wider than the measured one, in nine of them by 0.7 eV on average. So this gap may be too wide, and levels may lie nearer one edge or both than is given.", "The search can miss holes that are trapped on separate anions, and the hybrid was given a further start for them only where its notes say so, on one choice of atoms. So a state with several holes may lie lower than any here, by some tenths of an eV or more, which would move or add levels on the valence band's side."]}, "run_times": ["HSE06 single point, with a search for lower states, in our DFT code (80 atoms): 18 s on one H200.", "HSE06 relaxation, with a search for lower states, in our DFT code (80 atoms): 15 s on one H200.", "HSE06 band edges of the host in our DFT code (40 atoms): 44 s on 16 vCPUs (AMD EPYC).", "HSE06 relaxation of the host's own cell in our DFT code (40 atoms): 368 s on 8 vCPUs (Intel Xeon).", "HSE06 band edges of the host in our DFT code (40 atoms): 79 s on 8 vCPUs (AMD EPYC).", "HSE06 relaxation, with a search for lower states, in our DFT code, 8 runs (80 atoms): 885 to 6,109 s each on 8 vCPUs (Intel Xeon).", "DD-RSH-CAM single point, with a search for lower states, in our DFT code, 2 runs (80 atoms): 509 to 563 s each on 8 vCPUs (AMD EPYC, Intel Xeon).", "DD-RSH-CAM relaxation, with a search for lower states, in our DFT code, 9 runs (80 atoms): 453 to 10,230 s each on 8 vCPUs (AMD EPYC, Intel Xeon).", "DD-RSH-CAM band edges of the host in our DFT code, 2 runs (40 atoms): 67 to 193 s each on 16 vCPUs (AMD EPYC, Intel Xeon).", "DD-RSH-CAM relaxation of the host's own cell in our DFT code (40 atoms): 847 s on 8 vCPUs (Intel Xeon).", "HSE06 single point, with a search for lower states, in our DFT code (80 atoms): 161 s on 8 vCPUs (AMD EPYC).", "HSE06 single point of a reference in our DFT code, 2 runs (1 to 2 atoms): 19 to 34 s each on 8 vCPUs (AMD EPYC).", "r²SCAN single point, with a search for lower states, in our DFT code, 4 runs (80 atoms): 55 to 138 s each on 8 vCPUs (AMD EPYC, Intel Xeon).", "r²SCAN single point of a reference in our DFT code, 2 runs (1 to 2 atoms): 2 to 11 s each on 8 vCPUs (AMD EPYC)."]}